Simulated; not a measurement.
{"formula": "Cs2S2", "space_group": "Immm", "property": "quasiparticle band gap", "method": {"name": "G₀W₀ from r²SCAN, without phonons or spin–orbit coupling, but for the values that name the coupling", "program": "dft", "known_error": "In our tests on 44 semiconductors without heavy atoms, none an oxide, G₀W₀ from r²SCAN missed the measured band gap by 0.15 eV on average, and was more often too wide."}, "notes": ["For the gap with spin–orbit coupling, each band edge is moved as the coupling moves it in r²SCAN.", "Excitons absorb light below this gap: by some tens of meV in a covalent semiconductor, by up to several tenths of an eV in an oxide, and by 1 to 4 eV where molecular ions or separate groups, such as NO₂⁻ or VO₄³⁻, hold them.", "The DFT code gives the quasiparticle levels, and our own scripts extrapolate them in plane waves and k-points and interpolate them onto a denser mesh of k-points.", "Coordinates of k are in the reciprocal axes of the conventional cell.", "The remaining notes are on the crystal's structure and ground state.", "A real form can lie above another if it is made at high pressure or temperature. DFT can also misrank two forms, as r²SCAN puts rutile above anatase, and hcp Co above bcc."], "caution": "The crystal's structure or ground state is in some doubt; see the notes after the results.", "structure": {"cell": {"a": 5.091, "b": 7.387, "c": 8.821}, "sites": [["Cs", "4i", 0, 0, 0.2615], ["S", "4g", 0, 0.3571, 0]], "relaxed_in": "r²SCAN+rVV10", "starting_structure": "a measured one from the Crystallography Open Database"}, "values": {"band_gap_eV": 3.93, "gap_type": "indirect", "valence_top_at": "Γ", "conduction_bottom_at": "near k = (0, 0.42, 0)", "least_direct_gap_eV": 4.15, "least_direct_gap_at": "near k = (0, 0.33, 0)", "numerical_error_eV": 0.1, "quasiparticle_weight_at_valence_top": 0.78, "quasiparticle_weight_at_conduction_bottom": 0.83, "gap_between_the_same_states_in_r²SCAN_eV": 2.03, "gap_between_the_same_states_with_bare_exchange_eV": 8.6, "band_gap_with_spin_orbit_eV": 3.93, "least_direct_gap_with_spin_orbit_eV": 4.15}, "ground_state": {"method": "r²SCAN+rVV10", "program": "dft", "energy_above_hull_meV_per_atom": 12, "band_gap_eV": 1.91, "magnetic_order": "none"}, "notes_on_the_results": {"notes": ["G₀W₀ starts from r²SCAN without rVV10, whose gap on this structure is 2.03 eV.", "On 128 k-points, with the screening and the empty bands cut off at 100 eV, G₀W₀'s gap is an unconverged 3.72 eV. Extrapolating the mesh, from 64 and 128 points, changes that by −0.01 eV. Extrapolating the basis, by runs with harder PAW files and cutoffs of up to 260 eV on a coarser mesh, and by a remainder that is fitted to higher cutoffs in small cells, changes it by +0.22 eV. An edge lies between the mesh's points, where the correction is interpolated. The numerical error is about ±0.10 eV, mostly from interpolating between the mesh's k-points.", "Spin–orbit coupling changes r²SCAN's gap by under 0.02 eV.", "The remaining notes are on the crystal's structure and ground state.", "Its volume ends 6% smaller and its cell's c ends 8% shorter than in the measured structure from which it began, which is beyond the usual error.", "The crystal lies 12 meV per atom above another structure of this formula, one built by analogy with a form of CsTe, in space group Pbam."]}, "run_times": {"this_property": ["G₀W₀@r²SCAN quasiparticle energies with their ground state, 6 runs (4 atoms): from 9 s (4 k-points, 392 bands, 100 eV screening cutoff) to 71 s (4 k-points, 1,594 bands, 260 eV screening cutoff) on 4 vCPUs (Intel Xeon), summing to 2.9 min.", "G₀W₀@r²SCAN quasiparticle energies with their ground state (4 atoms, 128 k-points, 392 bands, 100 eV screening cutoff): 13 s on 16 vCPUs (AMD EPYC).", "r²SCAN+rVV10 single point with band energies, 3 runs (4 atoms, 72 k-points): from 4 s (bands at 3 k-points) to 6 s (bands at 16 k-points) on 4 vCPUs (Intel Xeon), summing to 15 s.", "r²SCAN single point, 2 runs (4 atoms): 7 s (72 k-points) and 7 s (288 k-points) on 4 vCPUs (AMD EPYC).", "r²SCAN single point with band energies, 3 runs (4 atoms, 72 k-points): from 5 s (bands at 7 k-points) to 9 s (bands at 77 k-points) on 4 vCPUs (AMD EPYC), summing to 22 s.", "r²SCAN+SOC single point with band energies (4 atoms, 72 k-points, with a search for the band edges over many further k-points): 6 s on 16 vCPUs (AMD EPYC).", "r²SCAN single point with band energies (4 atoms, 72 k-points, bands at 3 k-points): 5 s on 4 vCPUs (Intel Xeon).", "Together these used 20 vCPU-minutes."]}}